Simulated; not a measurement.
{"formula": "Cs3NaTe2", "space_group": "Ibam", "property": "effective masses", "method": {"name": "r²SCAN+rVV10 without spin–orbit coupling or phonons, as the bare bands' conductivity masses, averaged over each edge's carriers at 300 K", "program": "The DFT code and BoltzTraP2 26.3.1", "known_error": "In our tests against HSE06 with spin–orbit coupling, r²SCAN's mean masses were 8% off for the electrons of 12 semiconductors and 13% off for the holes of nine, which were mostly too light."}, "notes": ["A carrier's mass is the harmonic mean over directions.", "The distance to the next band is the least at one k-point, among the states within 0.1 eV of the edge.", "Spin–orbit coupling on its heavy atoms can change the masses markedly.", "Coordinates of k are in the reciprocal axes of the conventional cell.", "The remaining notes are on the crystal's structure and ground state.", "The gap in r²SCAN+rVV10 is typically 20 to 30% too narrow, by our tests.", "With spin–orbit coupling a gap in r²SCAN+rVV10 is usually too narrow, so it needn't be nearer the real one than the gap without."], "caution": "Some of these results are doubtful; see the notes after them.", "values": {"electron_mass_mₑ": 0.31, "electron_masses_by_direction_mₑ": {"along a": 0.26, "along b": 0.32, "along c": 0.35}, "electron_density_of_states_mass_mₑ": 0.3, "effective_density_of_conduction_states_at_300_K_per_cm3": 4.1e+18, "conduction_bottom_at": "Γ", "distance_to_the_next_conduction_band_eV": 0.58, "hole_mass_mₑ": 2.2, "hole_masses_by_direction_mₑ": {"along c": 1.0, "along a": 3.2, "along b": 36}, "hole_density_of_states_mass_mₑ": 4.1, "effective_density_of_valence_states_at_300_K_per_cm3": 2.1e+20, "valence_top_at": "near k = (0.52, 0, 0)", "distance_to_the_next_valence_band_eV": 0.0}, "structure": {"cell": {"a": 8.661, "b": 16.948, "c": 7.715}, "sites": [["Cs", "4a", 0, 0, 0.25], ["Cs", "8j", 0.216, 0.3271, 0], ["Na", "4b", 0.5, 0, 0.25], ["Te", "8j", 0.2038, 0.6081, 0]], "relaxed_in": "r²SCAN+rVV10", "starting_structure": "a calculated one from the Alexandria database"}, "ground_state": {"method": "r²SCAN+rVV10", "program": "dft", "energy_above_hull_meV_per_atom": 47, "magnetic_order": "none"}, "notes_on_the_results": {"notes": ["HSE06 puts the valence top at zone-boundary point k = (0.5, 0.5, 0), so the holes' masses may differ from these."]}, "run_times": {"this_property": ["r²SCAN+rVV10 single point with band energies, 6 runs (12 atoms, 16 k-points): from 17 s (bands at 22 k-points) to 66 s (bands at 320 k-points) on 16 vCPUs (Intel Xeon), summing to 3.9 min.", "r²SCAN+rVV10 single point with band energies (12 atoms, 16 k-points, bands at 1 k-point): 14 s on 4 vCPUs (Intel Xeon).", "BoltzTraP2, band interpolation and Boltzmann transport (12 atoms, 9 bands, 500 irreducible k-points): 11 s on 4 vCPUs (AMD EPYC).", "Together these used 64 vCPU-minutes."]}}